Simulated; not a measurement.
{"formula": "SrCuBiAs", "space_group": "P4/nmm", "property": "electric field gradients and quadrupole couplings", "method": {"name": "r²SCAN+rVV10", "program": "dft", "known_error": "In our tests on 74 crystals, 83 quadrupole couplings of various elements lay typically 10% from the measured ones, and within 25% four times in five, though small ones can be far off."}, "notes": ["The gradients are for atoms at rest. Vzz is the tensor's principal value of largest size. A coupling is the size of eQVzz/h, for the isotope's tabulated quadrupole moment Q (Stone, IAEA, INDC(NDS)-0833, 2021, and for Bi arXiv:2503.19488). The gradients are calculated with harder PAW data than usual, which can change the gradients at elements other than Bi by about a tenth.", "Spin–orbit coupling is left out, which can move the gradients at and beside Bi. In our tests it moved some heavy elements' by next to nothing, and Bi's in Bi₂Se₃ by over half."], "caution": "Some of these results are doubtful; see the notes after them.", "structure": {"origin_choice": 2, "cell": {"a": 4.325, "c": 10.639}, "sites": [["Sr", "2c", 0.25, 0.25, 0.226], ["Cu", "2a", 0.75, 0.25, 0], ["Bi", "2b", 0.75, 0.25, 0.5], ["As", "2c", 0.25, 0.25, 0.8816]], "relaxed_in": "r²SCAN+rVV10", "starting_structure": "a calculated one from the Alexandria database"}, "values": {"sites": {"Sr": {"Vzz_1e21_V_per_m2": 0.63, "asymmetry": 0.0, "isotope": "87Sr", "quadrupole_coupling_size_MHz": 4.67, "highest_NQR_line_MHz": 0.779}, "Cu": {"Vzz_1e21_V_per_m2": -0.2, "asymmetry": 0.0, "isotope": "63Cu", "quadrupole_coupling_size_MHz": 1.05, "highest_NQR_line_MHz": 0.524}, "Bi": {"Vzz_1e21_V_per_m2": -78.0, "asymmetry": 0.0, "Vzz_axis": "along c", "isotope": "209Bi", "quadrupole_coupling_size_MHz": 796, "highest_NQR_line_MHz": 133}, "As": {"Vzz_1e21_V_per_m2": 3.04, "asymmetry": 0.0, "isotope": "75As", "quadrupole_coupling_size_MHz": 22.9, "highest_NQR_line_MHz": 11.4}}}, "ground_state": {"method": "r²SCAN+rVV10", "program": "dft", "energy_above_hull_meV_per_atom": 94, "magnetic_order": "none"}, "notes_on_the_results": {"notes": ["By Löwdin's projections, Bi's p orbital along the axis of Vzz holds 1.39 electrons, and the two across it 0.96 each on average. These counts move charge from anions to cations, so they compare only between sites with like neighbours, and to about 0.03 electron. In our tests such counts followed large changes of a gradient, but not always those of about 10%.", "At Sr, Cu and As, a coarser mesh of k-points may change the gradient by up to a quarter, or by 0.04 × 10²¹ V/m² where it is small."]}, "run_times": {"this_property": ["r²SCAN+rVV10 single point with electric field gradients, 2 runs (8 atoms, 800 eV cutoff): 43 s (968 k-points) and 50 s (1,960 k-points) on 16 vCPUs.", "r²SCAN+rVV10 single point (8 atoms, 432 k-points): 42 s on 4 vCPUs (Intel Xeon).", "Together these used 28 vCPU-minutes."]}}